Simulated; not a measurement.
{"formula": "Mo5Si3", "space_group": "I4/mcm", "property": "relaxed structure and ground state", "method": {"name": "rVV10", "program": "VASP 6.6.1", "in_general": "The crystal is relaxed with density functional theory in VASP, a plane-wave PAW code, using rVV10, a nonlocal van der Waals functional, with spin. DFT starts from a learned potential's guess (PET-MAD or PET-OMat) where that lies near the starting structure, and from the starting structure too where the guess goes far. A few collinear magnetic orders are tried wherever a moment survives, and the relaxation keeps the starting symmetry unless such an order lowers it. All this is at 0 K, for perfectly ordered crystals, without zero-point energy, spin–orbit coupling or a Hubbard U. VASP gives the energies, forces and stresses, and our own optimiser moves the atoms and the cell, with the stress corrected for the finite cutoff."}, "values": {"volume_Å3_per_atom": 14.66, "density_g_per_cm3": 7.98, "formation_energy_eV_per_atom": -0.313, "band_gap_eV": 0.0, "magnetic_order": "none"}, "structure": {"cell": {"a": 9.737, "c": 4.95}, "sites": [["Mo", "4b", 0, 0.5, 0.25], ["Mo", "16k", 0.0771, 0.2237, 0], ["Si", "4a", 0, 0, 0.25], ["Si", "8h", 0.167, 0.667, 0]], "relaxed_in": "rVV10", "starting_structure": "a measured one from the Crystallography Open Database", "before_relaxation": {"space_group": "I4/mcm", "cell": {"a": 9.62, "c": 4.9}, "sites": [["Mo", "4b", 0, 0.5, 0.25], ["Mo", "16k", 0.074, 0.223, 0], ["Si", "4a", 0, 0, 0.25], ["Si", "8h", 0.17, 0.67, 0]]}}, "measured": ["Measured at an unlisted temperature: a = 9.620 Å and c = 4.900 Å (Acta Chemica Scandinavica 9, 1107, 1955; COD 1537674). The relaxed volume is 3.5% larger. In the measured cell, the relaxed fractional coordinates put every atom within 0.05 Å of its measured place."], "notes_on_the_results": {"notes": ["Relaxed Mo₅Si₃: space group I4/mcm, 16 atoms in the primitive cell, 14.66 Å³ per atom, 7.98 g/cm³", "Neighbours: Mo1 has 10 Mo (2 at 2.48 and 8 at 3.05 Å) and 4 Si at 2.61 Å. Mo2 has 6 Si at 2.55 to 2.83 Å and 9 Mo at 2.74 to 3.26 Å. Si1 has 2 Si at 2.48 Å and 8 Mo at 2.62 Å. Si2 has 10 Mo at 2.55 to 2.83 Å.", "Formation energy: −0.313 eV per atom, from bcc Mo (space group Im-3m) and Si (space group Fd-3m).", "Magnetism: no moments. No lower state came from starting with parallel spins.", "Band gap (rVV10): none, so it is a metal. The density of states at the Fermi level, averaged over about 0.1 eV, is 0.57 per eV per atom."]}, "run_times": {"this_calculation": ["The learned potential PET-MAD, first guess at the structure, which DFT may not use (16 atoms): 11 s on 4 vCPUs (AMD EPYC).", "VASP, rVV10 single point, 4 runs (16 atoms): from 47 s (24 k-points, spin-polarised, light settings) to 2.2 min (192 k-points) on 32 vCPUs, summing to 6.5 min.", "The learned potential PET-OMat, finite-difference Hessian to precondition DFT's relaxation (16 atoms): 10 s on 4 vCPUs (AMD EPYC).", "VASP, rVV10 relaxation (16 atoms, 81 k-points, 4 steps): 3.8 min on 32 vCPUs (AMD EPYC).", "VASP, rVV10 single point with band energies (16 atoms, 180 k-points, bands at 82 k-points): 4.1 min on 32 vCPUs (Intel Xeon).", "Together these used 7.7 vCPU-hours."]}}